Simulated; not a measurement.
{"material": "amorphous Zr₅₃Ta₄₇ oxide", "family": "optical oxide films and glasses", "design": {"base": "Zr", "second": "Ta", "second_percent": 47, "third": null, "third_percent": 0, "fourth": null, "fourth_percent": 0}, "nominal_atomic_percent": {"O": 69.09, "Ta": 14.53, "Zr": 16.38}, "method": "One cell of this glass, which learned potentials quenched from the melt and DFT then relaxed. One cell's values scatter about the glass's. Springs kept the hot anions from pairing. So fast a quench leaves more disorder than a real glass has, and the composition may really crystallise or unmix. VASP then calculated the cells in r²SCAN+rVV10 at one k-point, without spin. A cell counts as relaxed if no force is over 0.15 eV/Å. A learned potential proposes how the ions follow a strain or a field, and directions in which it slides are pinned. That can leave one cell's modulus a fifth too high. The moduli are Voigt's averages, an upper bound. Neighbours are counted within 1.32 times the cation's usual distance to its three nearest anions, and their means are over the cations. The mean bond length averages each kind of bond's median. The formation energy is from the elements' crystals and molecules, whose runs had their own cutoff and k-meshes, with no correction. The electrons' responses are plain r²SCAN's. The spectrum is of independent electrons on a finer mesh, with the empty bands raised by HSE06's shift. Tauc's line is fitted where α is 30,000 to 200,000 per cm, and no gap is given where it ends well below the cells' lowest transitions. The index is at 633 nm, from ε∞ in a finite field, with that spectrum's dispersion.", "check_against_measurements": {"summary": "Against measurements on dense films and bulk glasses of oxides and oxynitrides, this method's mean error, and its root-mean-square error in a change, were: density 1% low and 5% (45 cases); Young's modulus 18% low and 21% (29 cases); index 1% high and 3% (34 cases); dielectric constant κ 3% low and 37% (76 cases); Tauc gap 13% low and 23% (31 cases, and 1 with no value). Over amorphous materials of all sorts, they were 1% high and 2% for 50 bond lengths, and 1% high and 13% for 53 coordination numbers. No formation energy or thermal conductivity was compared.", "properties": {"density": {"bar": "met", "least_change_taken_as_resolved": "12%"}, "Young's modulus": {"bar": "missed, with an error in a change of 21% (23% among films), against a bar of 11% and 64% for predicting no change", "least_change_taken_as_resolved": "26%"}, "refractive index": {"bar": "missed, with an error in a change of 4.1% among films, against a bar of 3.5% and 19% for predicting no change", "least_change_taken_as_resolved": "7%"}, "dielectric constant κ": {"bar": "missed, with an error in a change of 37% (45% among films), against a bar of 15% and 90% for predicting no change", "least_change_taken_as_resolved": "57%"}, "Tauc gap": {"bar": "missed, with an error in a change of 23%, against a bar of 9% and 39% for predicting no change", "least_change_taken_as_resolved": "26%"}, "mean bond length": {"bar": "missed, with an error in a change of 2.7% among films, against a bar of 2% and 22% for predicting no change", "least_change_taken_as_resolved": "4%"}, "mean coordination number": {"bar": "missed, with an error in a change of 13% (15% among films), against a bar of 10% and 69% for predicting no change", "least_change_taken_as_resolved": "17%"}}}, "known_limit": "In the comparison with measurements, five of nine films with much La or Zr had a calculated κ of 1.6 to 1.8 times the measured one, though two of LaLuO₃ had a third too little. So a rise in κ that comes from adding either may not be real.", "atoms_in_the_cell": {"O": 67, "Ta": 14, "Zr": 16}, "density_g_per_cm3": 6.57, "youngs_modulus_gpa": 103.234, "mean_coordination": 6.033, "mean_bond_length_angstrom": 2.054, "formation_energy_ev_per_atom": -3.347, "bulk_modulus_gpa": 88.819, "shear_modulus_gpa": 39.514, "failures": [], "structure_from_the_learned_potential": {"cubic_cell_side_angstrom": 10.873, "positions_angstrom": {"O": [[1.834, 6.832, 10.172], [8.668, 10.514, 3.691], [10.262, 1.687, 3.408], [0.104, 4.962, 4.336], [0.844, 7.945, 4.902], [2.122, 7.153, 7.426], [6.523, 8.243, 3.86], [4.624, 6.615, 2.908], [4.717, 0.177, 10.536], [0.569, 9.086, 10.298], [6.525, 2.593, 3.067], [8.735, 2.487, 1.078], [3.572, 0.92, 3.271], [10.847, 2.166, 6.308], [1.351, 3.966, 9.795], [0.229, 8.916, 7.883], [8.729, 3.886, 3.669], [1.4, 2.94, 4.084], [9.913, 6.751, 6.749], [7.422, 8.267, 6.629], [8.442, 1.828, 5.34], [4.04, 9.397, 4.621], [4.771, 2.699, 1.132], [9.66, 9.532, 5.679], [5.211, 6.285, 8.645], [6.194, 5.122, 4.569], [2.419, 5.844, 4.29], [10.073, 9.556, 1.83], [2.498, 10.197, 8.588], [0.024, 1.06, 9.048], [3.94, 4.517, 6.19], [7.069, 1.771, 9.743], [2.226, 2.88, 1.721], [4.391, 3.591, 8.93], [2.386, 10.811, 1.291], [5.113, 2.382, 5.152], [8.586, 8.228, 9.054], [2.577, 2.371, 7.073], [8.527, 10.743, 7.51], [10.097, 5.782, 9.365], [2.307, 8.002, 2.02], [7.425, 8.599, 1.056], [0.231, 4.677, 1.858], [9.442, 3.156, 8.593], [7.648, 5.721, 8.12], [4.809, 7.107, 5.819], [6.399, 10.629, 5.474], [6.215, 9.39, 9.592], [2.668, 5.219, 1.084], [6.327, 3.498, 7.151], [9.946, 6.784, 0.946], [1.23, 10.316, 3.64], [8.896, 4.165, 6.056], [0.138, 1.082, 1.031], [3.592, 8.493, 9.874], [6.916, 0.54, 1.458], [5.444, 6.874, 0.481], [3.809, 4.06, 3.417], [8.921, 10.675, 10.648], [4.782, 0.95, 7.761], [5.075, 9.053, 7.439], [9.404, 7.314, 3.66], [0.448, 4.617, 7.198], [2.447, 1.709, 9.825], [4.853, 9.157, 1.724], [6.677, 4.404, 10.458], [7.474, 5.821, 2.141]], "Ta": [[4.65, 2.417, 3.085], [4.386, 2.724, 6.935], [4.41, 5.665, 4.74], [8.215, 0.019, 5.52], [6.064, 10.015, 0.578], [6.078, 4.655, 8.735], [9.422, 8.481, 7.31], [4.428, 10.298, 8.786], [10.263, 3.073, 4.802], [5.595, 8.83, 5.386], [6.303, 7.223, 2.146], [9.466, 4.876, 7.799], [1.87, 8.294, 8.873], [1.809, 4.474, 2.992]], "Zr": [[8.812, 1.099, 9.084], [0.897, 2.659, 8.129], [10.395, 9.019, 3.811], [3.461, 7.129, 0.696], [3.009, 9.616, 2.884], [9.108, 0.662, 1.834], [6.867, 2.663, 0.625], [6.571, 7.771, 8.376], [1.34, 1.273, 2.688], [9.5, 8.607, 0.18], [0.503, 5.512, 10.823], [1.032, 6.334, 5.879], [9.406, 5.622, 2.76], [7.137, 3.467, 4.996], [3.117, 3.289, 10.725], [1.272, 0.17, 10.5]]}}, "structure_relaxed_by_dft": {"cubic_cell_side_angstrom": 10.858, "positions_angstrom": {"O": [[1.885, 6.807, 10.155], [8.662, 10.505, 3.69], [10.245, 1.686, 3.407], [0.108, 4.961, 4.296], [0.816, 7.911, 4.879], [2.114, 7.138, 7.41], [6.509, 8.23, 3.87], [4.622, 6.601, 2.843], [4.719, 0.198, 10.548], [0.568, 9.053, 10.286], [6.514, 2.639, 3.04], [8.752, 2.509, 1.08], [3.548, 0.902, 3.273], [10.795, 2.113, 6.305], [1.367, 3.939, 9.768], [0.214, 8.888, 7.877], [8.727, 3.875, 3.657], [1.401, 2.931, 4.085], [9.892, 6.718, 6.729], [7.39, 8.222, 6.662], [8.427, 1.846, 5.309], [4.02, 9.383, 4.652], [4.766, 2.687, 1.123], [9.622, 9.501, 5.683], [5.173, 6.245, 8.629], [6.201, 5.138, 4.527], [2.423, 5.839, 4.261], [10.062, 9.544, 1.815], [2.485, 10.179, 8.576], [0.002, 1.068, 9.055], [3.944, 4.507, 6.16], [7.049, 1.858, 9.755], [2.245, 2.854, 1.728], [4.375, 3.559, 8.898], [2.374, 10.777, 1.29], [5.101, 2.359, 5.117], [8.556, 8.201, 9.059], [2.57, 2.359, 7.036], [8.504, 10.743, 7.513], [10.152, 5.816, 9.303], [2.313, 7.99, 2.006], [7.444, 8.606, 1.092], [0.228, 4.64, 1.828], [9.409, 3.174, 8.598], [7.634, 5.687, 8.133], [4.812, 7.081, 5.816], [6.401, 10.609, 5.479], [6.205, 9.411, 9.59], [2.663, 5.196, 1.098], [6.313, 3.49, 7.118], [9.942, 6.751, 0.92], [1.219, 10.295, 3.642], [8.887, 4.169, 6.04], [0.136, 1.082, 1.037], [3.599, 8.506, 9.875], [6.912, 0.589, 1.479], [5.498, 6.979, 0.445], [3.81, 4.052, 3.408], [8.86, 10.658, 10.64], [4.786, 0.952, 7.754], [5.067, 9.035, 7.449], [9.35, 7.309, 3.612], [0.449, 4.574, 7.141], [2.452, 1.678, 9.8], [4.871, 9.2, 1.773], [6.614, 4.457, 10.485], [7.456, 5.768, 2.099]], "Ta": [[4.634, 2.402, 3.083], [4.383, 2.699, 6.908], [4.405, 5.655, 4.711], [8.215, 0.038, 5.531], [6.083, 10.027, 0.603], [6.056, 4.622, 8.733], [9.389, 8.444, 7.305], [4.419, 10.291, 8.806], [10.256, 3.069, 4.798], [5.583, 8.817, 5.411], [6.335, 7.221, 2.156], [9.447, 4.886, 7.783], [1.862, 8.282, 8.865], [1.806, 4.465, 2.963]], "Zr": [[8.775, 1.125, 9.09], [0.889, 2.643, 8.09], [10.367, 9.009, 3.802], [3.492, 7.117, 0.709], [3.018, 9.602, 2.894], [9.093, 0.673, 1.841], [6.872, 2.74, 0.68], [6.522, 7.751, 8.42], [1.336, 1.261, 2.698], [9.477, 8.583, 0.175], [0.533, 5.489, 10.788], [1.049, 6.304, 5.867], [9.396, 5.606, 2.731], [7.132, 3.482, 4.982], [3.132, 3.247, 10.704], [1.259, 0.163, 10.484]]}}, "run_times": ["melt and quench on the learned potential PET-MAD-S 1.6 (with VASP's single points, to correct its pressure), 6 runs (97 atoms): 6,082 to 6,487 s each on 4 vCPUs (AMD EPYC, Intel Xeon).", "r²SCAN+rVV10 relaxation in VASP, 6 runs (97 atoms): 299 to 1,102 s each on 16 vCPUs (AMD EPYC, Intel Xeon).", "r²SCAN response to a field in VASP, 4 runs (97 atoms): 946 to 2,533 s each on 16 vCPUs (AMD EPYC, Intel Xeon).", "r²SCAN+rVV10 force constants in VASP, 4 runs (97 atoms): 512 to 676 s each on 16 vCPUs (AMD EPYC).", "r²SCAN+rVV10 elastic constants in VASP, 6 runs (97 atoms): 746 to 2,002 s each on 16 vCPUs (AMD EPYC, Intel Xeon).", "HSE06 levels in VASP, 4 runs (97 atoms): 162 to 438 s each on 16 vCPUs (AMD EPYC, Intel Xeon).", "r²SCAN optical spectrum in VASP, 4 runs (97 atoms): 579 to 1,403 s each on 16 vCPUs (AMD EPYC, Intel Xeon)."]}